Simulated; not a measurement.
{"formula": "Cs2PbAt2Cl2", "space_group": "I4/mmm", "property": "band gap", "method": {"name": "HSE06, without phonons or spin–orbit coupling, but for the values that name the coupling", "program": "dft", "known_error": "In our tests on ten halides of Tl or Pb, HSE06 without spin–orbit coupling missed the measured gap by 0.3 eV on average, either way."}, "notes": ["The change that spin–orbit coupling makes to the gap is from HSE06 made self-consistent with it.", "In our tests on five halides of Tl or Pb, HSE06's gap with the coupling was 0.4 to 1.0 eV narrower than the measured one.", "Coordinates of k are in the reciprocal axes of the conventional cell.", "The remaining notes are on the crystal's structure and ground state.", "Nearly all the compounds of At from which the hull is built are copies of like elements' compounds, so a missing competing phase is likelier than usual.", "Spin–orbit coupling, left out unless a result names it, is strong in At. In our r²SCAN tests it raised four astatides' formation energies by 0.2 eV per At atom, lowered KAtF₄'s by as much, and narrowed the astatides' gaps by up to 0.9 eV."], "structure": {"cell": {"a": 5.665, "c": 19.136}, "sites": [["Cs", "4e", 0, 0, 0.3747], ["Pb", "2a", 0, 0, 0], ["At", "4e", 0, 0, 0.171], ["Cl", "4c", 0, 0.5, 0]], "relaxed_in": "r²SCAN+rVV10", "starting_structure": "a guess, made by putting other elements into another crystal's structure, with its cell estimated from like compounds, by learned potentials and a fit to DFT's volumes"}, "values": {"band_gap_eV": 2.97, "gap_type": "direct", "valence_top_at": "zone-boundary point k = (0.5, 0.5, 0)", "conduction_bottom_at": "zone-boundary point k = (0.5, 0.5, 0)", "least_direct_gap_eV": 2.97, "band_gap_with_spin_orbit_eV": 1.85, "least_direct_gap_with_spin_orbit_eV": 1.85}, "ground_state": {"method": "r²SCAN+rVV10", "program": "dft", "energy_above_hull_meV_per_atom": 0, "band_gap_eV": 2.62, "band_gap_with_spin_orbit_eV": 1.54, "magnetic_order": "none"}, "run_times": {"this_property": ["HSE06 single point with band energies (7 atoms, 32 k-points, bands at 2 k-points): 26 s on 16 vCPUs (Intel Xeon).", "HSE06 single point (7 atoms, 16 k-points): 13 s on 16 vCPUs (Intel Xeon).", "HSE06+SOC single point (7 atoms, 16 k-points): 3.2 min on 16 vCPUs (AMD EPYC).", "Together these used 62 vCPU-minutes."]}}